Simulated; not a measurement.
{"formula": "La3Pt4In4", "space_group": "Immm", "property": "orbital make-up of the electronic states", "method": {"name": "r²SCAN, with Löwdin's projections of the states", "program": "our DFT code", "known_error": "In our tests on 61 crystals, our DFT code and VASP agreed within 0.05 eV on a centre and 1 point on a share nine times in ten, but another choice of orbitals often changes a share by 10 to 60% of itself, and typically moves a centre by 0.1 eV, or by 0.3 for an early metal's d and 0.7 for a metal's p."}, "notes": ["Our DFT code projects the states on free atoms' orbitals, made orthogonal by Löwdin's method, and our own script averages over energy, so counts and shares are approximate.", "A shell's centre is the mean energy of the middle 80% of its filled states, over all its element's atoms, and its marks are the means around their 10% and 90% points. Its count includes its share of the bonds, so a formally empty shell has one too.", "Energies are from the Fermi level, and states are counted down to −12 eV, or −17 for La 5d, In 5s and In 5p. A shell may have gaps between its marks, so its centre is a mean and needn't be a level. Weight in a distant band can pull a mark far out, and the centre too.", "Densities of states are of both spins, and are converged to about 5%, except beside narrow peaks and in dips. Those at the Fermi level are averaged over about 0.1 eV, so beside a steep edge they take in its tail.", "The rest of the states lies in shells that aren't named, such as most elements' outer s, or in no orbital, as between the atoms. Most metals' empty p shells aren't projected on, so their neighbours' counts and shares take in part of that weight.", "The d shell of La is wide enough to take in part of the neighbours' states, so its weight in the filled states and at the Fermi level can be too high.", "The f shell of La is empty in the free atom, so its count is mixed in from other states, and its weight in the filled states and at the Fermi level depends much on the projection.", "These states are calculated without spin–orbit coupling, which would split In 5p and Pt 5d."], "values": {"filled_shells": {"La 5d": {"electrons_per_atom": 2.0, "centre_eV": -2.76, "lower_mark_eV": -5.7, "upper_mark_eV": -0.3}, "La 4f": {"electrons_per_atom": 0.2, "centre_eV": -2.14, "lower_mark_eV": -4.0, "upper_mark_eV": -0.3}, "Pt 5d": {"electrons_per_atom": 9.0, "centre_eV": -3.38, "lower_mark_eV": -4.4, "upper_mark_eV": -2.4}, "In 5s": {"electrons_per_atom": 1.1, "centre_eV": -5.97, "lower_mark_eV": -8.3, "upper_mark_eV": -1.7}, "In 5p": {"electrons_per_atom": 2.0, "centre_eV": -3.04, "lower_mark_eV": -6.5, "upper_mark_eV": -0.5}}, "states_at_the_fermi_level_per_eV_per_atom": 0.48, "mean_states_per_eV_per_atom_in_ranges_from_the_fermi_level": {"−1.5 to 0 eV": 0.46, "−0.3 to 0 eV": 0.48, "0 to 0.3 eV": 0.57, "0 to 1.5 eV": 0.56}, "shares_at_the_fermi_level_percent": {"La 5d": 39, "In 5p": 31, "Pt 5d": 11, "La 4f": 5, "In 5s": 3, "the rest": 11}, "states_at_the_fermi_level_per_eV_per_atom_of_its_element": {"La 5d": 0.68, "La 4f": 0.086, "Pt 5d": 0.15, "In 5s": 0.038, "In 5p": 0.42}}, "structure": {"cell": {"a": 4.168, "b": 8.027, "c": 15.343}, "sites": [["La", "2a", 0, 0, 0], ["La", "4j", 0.5, 0, 0.3853], ["Pt", "4h", 0, 0.2124, 0.5], ["Pt", "4i", 0, 0, 0.2306], ["In", "8l", 0, 0.3046, 0.3257]], "relaxed_in": "r²SCAN", "starting_structure": "a calculated one from the Alexandria database"}, "ground_state": {"method": "r²SCAN", "program": "our DFT code", "energy_above_hull_meV_per_atom": 0, "magnetic_order": "none"}, "notes_on_the_results": {"notes": ["Within 1.5 eV of the Fermi level the density of states, per eV and atom and averaged over about 0.1 eV, is highest (0.70) at the upper end of that range. Within 1.5 eV of the Fermi level it is lowest (0.32) at −1.05 eV."]}, "run_times": {"this_property": ["Our DFT code, r²SCAN single point with density of states (11 atoms, 9×9×9 k-mesh, 16×16×16 k-mesh for the density of states): 2.1 min on 16 vCPUs (AMD EPYC)."]}}